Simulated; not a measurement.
{"formula": "La3Ni2Cu3", "space_group": "Cmcm", "property": "relaxed structure and formation energy", "method": {"name": "r²SCAN", "program": "dft", "known_error": "On alloys and other crystals with few anions or none in our tests, it missed measured formation enthalpies by 0.05 eV per atom and volumes by 1.5% on average. Its competing phases and elements may have used any of our builds. Put on one zero, their energies agreed within 0.13 meV per atom in nine of ten, but about one magnetic run in fifty ended in another state."}, "notes": ["A learned potential took the relaxation's first steps, and DFT finished it. No distortion of lower symmetry was looked for, except any that an order of spins or orbitals brings, so the crystal may be unstable against one.", "The hull is built from a list of measured and predicted phases of these elements, in the same method. Most of those were relaxed by a learned potential and then loosely by DFT, which in a few left the potential's cell as it was.", "In our tests the cohesive energies of 22 transition metals missed by 0.4 eV per atom on average, and a compound carries its elements' errors in proportion.", "The states at the Fermi level are averaged over about 0.1 eV.", "A label such as La1 counts that element's sites, in the structure's order.", "The formation energy is relative to double hcp La, ferromagnetic fcc Ni and fcc Cu.", "Our list of phases has no other structure of this formula, so none was compared."], "values": {"formation_energy_eV_per_atom": -0.22, "energy_above_hull_meV_per_atom": 7, "cohesive_energy_eV_per_atom": 4.32, "band_gap_eV": 0.0, "states_at_fermi_level_per_eV_per_atom": 0.67, "unenhanced_sommerfeld_coefficient_mJ_per_K2_per_mol_of_atoms": 1.58, "density_g_per_cm3": 7.11, "volume_Å3_per_atom": 21.16, "magnetic_order": "none", "dimensions_of_bonding": 3, "is_polar": false, "nearest_neighbours_Å": {"Ni–Cu": 2.44, "La–Ni": 2.94, "La–Cu": 2.98}, "neighbours": {"La1": "5 Cu (2 at 2.98, 2 at 3.09 and 1 at 3.14 Å), 4 Ni at 3.00 Å and 2 La at 3.83 Å", "La2": "4 Ni (2 at 2.94, 1 at 3.27 and 1 at 3.29 Å), 7 Cu (3 at 3.07, 2 at 3.12 and 2 at 3.31 Å) and 1 La at 3.83 Å", "Ni": "3 Cu (2 at 2.44 and 1 at 2.50 Å) and 6 La at 2.94 to 3.29 Å", "Cu1": "2 Ni at 2.50 Å (112° apart) and 7 La (2 at 2.98, 1 at 3.14 and 4 at 3.31 Å)", "Cu2": "2 Ni at 2.44 Å, 1 Cu at 2.46 Å and 6 La (3 at 3.07, 1 at 3.09 and 2 at 3.12 Å)"}, "lowest_mixture_of_other_formulas": [{"formula": "LaCu2", "space_group": "P6/mmm", "share_of_atoms": 0.562, "formation_energy_eV_per_atom": -0.195, "structure_is_from": "the Materials Project"}, {"formula": "LaNi", "space_group": "Cmcm", "share_of_atoms": 0.278, "formation_energy_eV_per_atom": -0.264, "structure_is_from": "the Materials Project"}, {"formula": "La7Ni16", "space_group": "I-42m", "share_of_atoms": 0.16, "formation_energy_eV_per_atom": -0.278, "structure_is_from": "the Materials Project"}], "energy_above_that_mixture_meV_per_atom": 7}, "structure": {"cell": {"a": 4.041, "b": 10.656, "c": 15.728}, "sites": [["La", "4c", 0, 0.0971, 0.25], ["La", "8f", 0, 0.3669, 0.0894], ["Ni", "8f", 0, 0.3289, 0.6184], ["Cu", "4c", 0, 0.8026, 0.25], ["Cu", "8f", 0, 0.084, 0.0539]], "relaxed_in": "r²SCAN", "before_relaxation": {"source": "a calculated one from the Alexandria database", "space_group": "Cmcm", "cell": {"a": 4.078, "b": 10.688, "c": 15.743}, "sites": [["La", "4c", 0, 0.1011, 0.25], ["La", "8f", 0, 0.369, 0.0896], ["Ni", "8f", 0, 0.326, 0.6185], ["Cu", "4c", 0, 0.8097, 0.25], ["Cu", "8f", 0, 0.0855, 0.0533]]}}, "notes_on_the_results": {"notes": ["The relaxed crystal is itself among the listed phases, one from Alexandria.", "No lower state came from starting with parallel spins."]}, "run_times": {"relaxation_and_ground_state": ["The learned potential PET-OMat, first guess at the structure, which DFT may not use (16 atoms): 9 s on 4 vCPUs (AMD EPYC).", "r²SCAN single point, 5 runs (16 atoms): from 21 s (120 k-points, light settings) to 89 s (120 k-points, spin-polarised, light settings) on 4 vCPUs (Intel Xeon), summing to 5.1 min.", "r²SCAN relaxation (16 atoms, 120 k-points, 5 steps): 1.7 min on 4 vCPUs (Intel Xeon Platinum 8488C).", "r²SCAN single point with band energies (16 atoms, 160 k-points, bands at 147 k-points): 95 s on 4 vCPUs (Intel Xeon 6975P-C).", "Together these used 34 vCPU-minutes."]}}